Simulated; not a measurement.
{"formula": "Fe4Ni3Si", "space_group": "Immm", "property": "optical response and colour of a metal", "method": {"name": "r²SCAN", "program": "dft", "known_error": "In our tests on 21 metals, its reflectance near 633 nm missed the measured one by 4 percentage points in the median, but by 19 to 28 in copper, TiN and AuAl₂, and in an earlier test by 38 in VN."}, "notes": ["The spectrum is that of independent particles, without local fields or spin–orbit coupling. The free electrons' damping isn't calculated, but taken as 0.1 eV. The transitions between bands are smeared by 0.1 eV, and their lifetimes, which would smooth peaks and dips, are left out.", "A reflectance is a flat surface's at normal incidence, and the colour is that of its mirror reflection in daylight. They and ε are means over polarisations. The film is free-standing and has that mean ε, and the sunlight is AM1.5G. The sphere is far smaller than the wavelength, and a value for a range is a mean over photon energy.", "These are the figures of the magnetic order that is given, and can change much with that order. The plasma energy and colour can be far off if the moments are false.", "The lowest plasmon is taken as the first energy at which ε₁ rises through zero with an ε₂ under 2, or under 5 if that zero is sharp. The strongest peak of energy loss can lie far higher. Over 8 eV ε₁ often grazes zero, so the plasmon can be many eV wide, and another zero could have counted. Its energy hasn't been tested against measurement.", "The remaining notes are on the crystal's structure and ground state.", "r²SCAN puts the magnetic metals Cr, Fe and Co too low in energy beside many of their compounds, so one that has been made can seem unstable, most of all where that element is among its competing phases.", "r²SCAN can give a metal moments that are too large, or that the real one lacks, and can choose the wrong order."], "values": {"unscreened_plasma_energy_of_free_electrons_eV": 5.19, "least_unscreened_plasma_energy_over_polarisations_eV": 4.61, "polarisation_of_plasmon_and_onset": "along b", "lowest_plasmon_eV": 17.77, "interband_onset_eV": null, "reflectance_percent": {"450 nm": 56, "550 nm": 58, "633 nm": 60, "650 nm": 60}, "permittivity_at_633_nm": {"ε1": -4.4, "ε2": 23}, "interband_ε2": {"0.5 eV": 70, "0.75 eV": 40, "1 eV": 29, "1.25 eV": 30, "1.5 eV": 26, "2 eV": 22, "3 eV": 14, "5 eV": 6.5}, "plasmonic_quality_−ε1/ε2_at_633_nm": 0.19, "colour_CIELAB": {"L*": 81, "a*": 0, "b*": 2, "C*": 2}, "sunlight_absorbed_by_an_opaque_piece_percent": 37, "daylight_through_a_10_nm_film_percent": 21, "width_of_hyperbolic_range_eV": 0.0, "absorption_of_a_small_sphere_in_water_um2_per_um3": {"400 to 700 nm": 15, "700 to 1350 nm": 4.9}, "mean_interband_ε2_from_800_to_2500_nm": 37}, "structure": {"cell": {"a": 3.69, "b": 3.318, "c": 14.836}, "sites": [["Fe", "4i", 0, 0, 0.2495], ["Fe", "4j", 0.5, 0, 0.3762], ["Ni", "2a", 0, 0, 0], ["Ni", "4j", 0.5, 0, 0.1178], ["Si", "2c", 0.5, 0.5, 0]], "relaxed_in": "r²SCAN", "starting_structure": "a calculated one from the Alexandria database"}, "ground_state": {"method": "r²SCAN", "program": "dft", "energy_above_hull_meV_per_atom": 74, "magnetic_order": "ferromagnetic"}, "notes_on_the_results": {"notes": ["The free electrons' plasma energy is 5.19 eV (5.1 along a, 5.8 along b and 4.6 along c). The plasmon is given for light polarised along b, where the crystal conducts best. That polarisation's ε₁ first rises through zero at 6.70 eV, but with an ε₂ of 5.9 that is too damped to count as a plasmon. The lowest zero that is sharp, or has little loss, is the plasmon at 17.77 eV.", "For light polarised along b, the ε₂ of the transitions between bands is already over 1 at 0.3 eV, the lowest energy that is looked at, so no onset is given. A clear window, in which it stays under 1 just above the plasmon, is looked for only where the plasmon lies under 5 eV.", "At 633 nm, depending on the polarisation, it reflects 61% along a, 58% along b and 61% along c, a contrast of 3 points.", "The absorption of a small sphere of it in water has no strong, clear peak between 0.5 and 5 eV, but rises to 78 μm² per μm³ by 5 eV. The sphere's plasmon needs ε₁ near −3.5 and a small ε₂.", "From 6.70 eV to 6.84 eV, ε₁ is negative for one polarisation and positive for another. But to count as hyperbolic it has to be larger in size than ε₂ in both, and no such range is 0.05 eV wide. Within that stretch it comes nearest at 6.76 eV, where ε is −0.28 + 5.8i along a, 0.09 + 6.2i along b and 0.00 + 5.0i along c."]}, "run_times": {"this_property": ["r²SCAN single point with independent-particle optics (8 atoms, 1,024 k-points, 512-point k-mesh for the optics, 135 bands, k·p interpolation between the k-points, spin-polarised): 99 s on 16 vCPUs (Intel Xeon)."]}}